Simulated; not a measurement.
{"formula": "Sc6RuIn5", "space_group": "Cmmm", "property": "Mössbauer parameters", "of": {"nucleus": "99Ru"}, "method": {"name": "r²SCAN", "program": "dft", "known_error": "In our tests its isomer shifts missed 11 measured ones by 0.06 mm/s on average, of a range of 1.9."}, "notes": ["The parameters are for atoms at rest. Velocities are for the γ ray of 89.4 keV. The coupling is eQVzz, for the excited level's tabulated quadrupole moment Q of +231 mb (Stone, IAEA, INDC(NDS)-0833, 2021).", "The isomer shift is against Ru metal, from the density at the nucleus by a straight line that is fitted to the measured shifts of 11 sites. Four of those are complex ions, which we calculated in salts of our own choice. We haven't compared this nucleus's calculated couplings with measured ones.", "Spin–orbit coupling is left out, which can move the gradients at and beside In. In our tests it moved some heavy elements' by next to nothing, and Bi's in Bi₂Se₃ by over half."], "caution": "Some of these results are doubtful; see the notes after them.", "structure": {"cell": {"a": 4.952, "b": 14.773, "c": 6.936}, "sites": [["Sc", "4k", 0, 0, 0.2399], ["Sc", "8n", 0, 0.3434, 0.2385], ["Ru", "2b", 0.5, 0, 0], ["In", "2c", 0.5, 0, 0.5], ["In", "4i", 0, 0.1674, 0], ["In", "4j", 0, 0.1734, 0.5]], "relaxed_in": "r²SCAN", "starting_structure": "a calculated one from the Alexandria database"}, "values": {"sites": {"Ru": {"isomer_shift_mm_per_s": -0.16, "quadrupole_coupling_mm_per_s": 0.29, "Vzz_1e21_V_per_m2": 3.78, "asymmetry": 0.49, "Vzz_axis": "along b"}}}, "ground_state": {"method": "r²SCAN", "program": "dft", "energy_above_hull_meV_per_atom": 50, "magnetic_order": "none"}, "notes_on_the_results": {"notes": ["At Ru, a coarser mesh of k-points changes the quadrupole coupling by 0.02 mm/s.", "By Löwdin's projections, Ru's d orbitals hold 7.46 electrons, and dxy + dx²−y² − (dxz + dyz)/2 − dz² is +0.04, with z along the axis of Vzz. These counts move charge from anions to cations, so they compare only between sites with like neighbours, and to about 0.03 electron. A positive imbalance makes Vzz more positive, but uneven p orbitals, which aren't counted, often outweigh it."]}, "run_times": {"this_property": ["r²SCAN single point with electric field gradients, 2 runs (12 atoms): 9 s (360 k-points) and 20 s (756 k-points) on 16 vCPUs (AMD EPYC).", "r²SCAN single point (12 atoms, 360 k-points): 15 s on 16 vCPUs (AMD EPYC).", "Together these used 12 vCPU-minutes."]}}